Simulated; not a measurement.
{"formula": "C10H10CaO8S2", "space_group": "P-1", "property": "band gap under pressure", "method": {"name": "r²SCAN+rVV10, from cells of slightly less and more volume with the shape and atoms relaxed, at 0 K", "program": "dft", "known_error": "In our tests of r²SCAN on nine mostly stiff crystals without moments, the gap's dE/d ln V was on average 1.0 eV from the measured one and its dE/dP 7 meV per GPa, though a soft crystal's error per GPa can be many times that."}, "notes": ["Its molecules, chains or layers are only weakly bound to one another, so the modulus, and any slope per GPa, is rough.", "The remaining notes are on the crystal's structure and ground state.", "The gap in r²SCAN+rVV10 is typically 20 to 30% too narrow, by our tests."], "structure": {"cell": {"a": 7.77, "b": 8.064, "c": 11.219, "alpha": 73.62, "beta": 82.95, "gamma": 84.25}, "sites": [["Ca", "2i", 0.2263, 0.2418, 0.0031], ["H", "2i", 0.0414, 0.9104, 0.1283], ["H", "2i", 0.0499, 0.7803, 0.6905], ["H", "2i", 0.067, 0.9234, 0.8541], ["H", "2i", 0.1438, 0.7676, 0.3099], ["H", "2i", 0.155, 0.9166, 0.4694], ["H", "2i", 0.3379, 0.5974, 0.8707], ["H", "2i", 0.3624, 0.2944, 0.6878], ["H", "2i", 0.3785, 0.4518, 0.4621], ["H", "2i", 0.4629, 0.2984, 0.3042], ["H", "2i", 0.503, 0.4687, 0.8674], ["C", "2i", 0.0204, 0.4476, 0.3467], ["C", "2i", 0.0297, 0.5405, 0.4363], ["C", "2i", 0.0442, 0.7134, 0.6201], ["C", "2i", 0.0959, 0.7063, 0.4052], ["C", "2i", 0.1031, 0.7901, 0.4949], ["C", "2i", 0.4023, 0.225, 0.618], ["C", "2i", 0.412, 0.3136, 0.4904], ["C", "2i", 0.442, 0.0492, 0.654], ["C", "2i", 0.4608, 0.227, 0.4014], ["C", "2i", 0.4953, 0.9535, 0.5649], ["O", "2i", 0.0161, 0.3055, 0.8585], ["O", "2i", 0.0516, 0.03, 0.1279], ["O", "2i", 0.0736, 0.4058, 0.1246], ["O", "2i", 0.2762, 0.5758, 0.1843], ["O", "2i", 0.2738, 0.8241, 0.8308], ["O", "2i", 0.3654, 0.0743, 0.8802], ["O", "2i", 0.377, 0.475, 0.8858], ["O", "2i", 0.4227, 0.1568, 0.1507], ["S", "2i", 0.0971, 0.536, 0.188], ["S", "2i", 0.4135, 0.9407, 0.8154]], "relaxed_in": "r²SCAN+rVV10", "starting_structure": "a measured one from the Crystallography Open Database"}, "values": {"gap_slope_with_pressure_meV_per_GPa": -72.9, "gap_slope_with_log_volume_eV": 1.76, "least_direct_gap_slope_with_log_volume_eV": 1.76, "hydrostatic_bulk_modulus_GPa": 24.1}, "ground_state": {"method": "r²SCAN+rVV10", "program": "dft", "energy_above_hull_meV_per_atom": 166, "band_gap_eV": 3.05, "magnetic_order": "none"}, "notes_on_the_results": {"notes": ["With 2% less and more volume (steps of 0.02 in ln V), and the shape and atoms relaxed, the pressure changes by +0.50 and −0.46 GPa, which is a bulk modulus of 24.1 GPa. Each 1% of volume changes a by 0.63%, b by 0.35% and c by 0.04%, and the angles too.", "The r²SCAN+rVV10 gap changes by −37 meV when squeezed and by +33 meV when stretched, so dE/d ln V is 1.76 eV and dE/dP is −72.9 meV per GPa.", "The gap stays direct, so the least direct gap has nearly the same slope."]}, "run_times": {"this_property": ["r²SCAN+rVV10 relaxation in a fixed cell, 11 runs (62 atoms, 72 k-points): from 37 s (1 step) to 2.1 min (8 steps) on 16 vCPUs (AMD EPYC), summing to 17 min.", "r²SCAN+rVV10 single point with band energies, 3 runs (62 atoms, 18 k-points, bands at 37 k-points): 20 to 24 s each on 16 vCPUs (AMD EPYC), summing to 68 s.", "Together these used 4.8 vCPU-hours."]}}